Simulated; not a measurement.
{"formula": "Sc2Ni3", "space_group": "Immm", "property": "orbital make-up of the electronic states", "method": {"name": "r²SCAN, with Löwdin's projections of the states", "program": "our DFT code", "known_error": "In our tests on 61 crystals, our DFT code and VASP agreed within 0.05 eV on a centre and 1 point on a share nine times in ten, but another choice of orbitals often changes a share by 10 to 60% of itself, and typically moves a centre by 0.1 eV, or by 0.3 for an early metal's d and 0.7 for a metal's p."}, "notes": ["Our DFT code projects the states on free atoms' orbitals, made orthogonal by Löwdin's method, and our own script averages over energy, so counts and shares are approximate.", "A shell's centre is the mean energy of the middle 80% of its filled states, over all its element's atoms, and its marks are the means around their 10% and 90% points. Its count includes its share of the bonds, so a formally empty shell has one too.", "Energies are from the Fermi level, and states are counted down to −12 eV, or −17 for Sc 3d. A shell may have gaps between its marks, so its centre is a mean and needn't be a level. Weight in a distant band can pull a mark far out, and the centre too.", "Densities of states are of both spins, and are converged to about 5%, except beside narrow peaks and in dips. Those at the Fermi level are averaged over about 0.1 eV, so beside a steep edge they take in its tail.", "The rest of the states lies in shells that aren't named, such as most elements' outer s, or in no orbital, as between the atoms. Most metals' empty p shells aren't projected on, so their neighbours' counts and shares take in part of that weight.", "The d shell of Sc is wide enough to take in part of the neighbours' states, so its weight in the filled states and at the Fermi level can be too high."], "caution": "The crystal's structure or ground state is in some doubt; see the notes after the results.", "values": {"filled_shells": {"Sc 3d": {"electrons_per_atom": 1.9, "centre_eV": -2.28, "lower_mark_eV": -4.0, "upper_mark_eV": -0.3}, "Ni 3d": {"electrons_per_atom": 8.9, "centre_eV": -2.1, "lower_mark_eV": -3.3, "upper_mark_eV": -0.9}}, "states_at_the_fermi_level_per_eV_per_atom": 1.08, "mean_states_per_eV_per_atom_in_ranges_from_the_fermi_level": {"−1.5 to 0 eV": 1.3, "−0.3 to 0 eV": 0.92, "0 to 0.3 eV": 0.88, "0 to 1.5 eV": 0.89}, "shares_at_the_fermi_level_percent": {"Ni 3d": 46, "Sc 3d": 35, "the rest": 19}, "states_at_the_fermi_level_per_eV_per_atom_of_its_element": {"Sc 3d": 0.95, "Ni 3d": 0.83}}, "structure": {"cell": {"a": 4.009, "b": 4.948, "c": 7.507}, "sites": [["Sc", "4i", 0, 0, 0.2983], ["Ni", "2b", 0, 0.5, 0.5], ["Ni", "4g", 0, 0.2632, 0]], "relaxed_in": "r²SCAN", "starting_structure": "a calculated one from the Alexandria database"}, "ground_state": {"method": "r²SCAN", "program": "our DFT code", "energy_above_hull_meV_per_atom": 56, "magnetic_order": "none"}, "notes_on_the_results": {"notes": ["Within 1.5 eV of the Fermi level the density of states, per eV and atom and averaged over about 0.1 eV, is highest (2.42) at −1.05 eV. Within 1.5 eV of the Fermi level it is lowest (0.54) at −0.40 eV.", "The remaining notes are on the crystal's structure and ground state.", "Another structure of this formula, one from Alexandria in space group Cmce, lies 5 meV per atom below the crystal."]}, "run_times": {"this_property": ["Our DFT code, r²SCAN single point with density of states (5 atoms, 11×11×11 k-mesh, 21×21×21 k-mesh for the density of states): 23 s on 16 vCPUs (AMD EPYC)."]}}